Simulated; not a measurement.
{"material": "Imm2 Cu₂SnTe₃(010) on P6₃/m Nb₃S₄(10-10)", "family": "joints between two conductors", "design": {"substrate": "Nb3S4", "film": "Cu2SnTe3", "fit": 1}, "method": "One abrupt interface between two stoichiometric slabs in vacuum, at 0 K, with the film strained to the substrate. Indices are on the axes of each space group's standard setting. Each crystal was relaxed beforehand in r²SCAN+rVV10 in VASP. The learned potential PET-MAD ranked its faces and endings, and with D3 chose the arrangement, and but for magnetic metals and some other magnets set the film's thinning and inner displacements and each slab's far face, which DFT holds as they are. r²SCAN+rVV10 in our DFT code (PAW, 480 eV, dipole correction) relaxed up to 6 Å on each side of the interface, and the same atoms of each slab alone, for up to three pairs of endings. The values are those of the pair with the highest work of separation less the cost of its two cuts, which is the potential's less what the bare slabs gain in DFT.", "check_against_measurements": {"summary": "The works were compared with published values for 30 pairs. The 6 pairs of solid elements, whose values rest on estimated surface energies, were 0.27 J/m² off (root mean square), but the 24 of a metal on a carbide, nitride or boride, mostly measured as liquid drops and then raised by 28% (the median by which the solid metals' calculated surface energies exceed their liquids' measured surface tensions), were 1.3 J/m² too high on average, and their differences hardly beat predicting none (1.15 against 1.26 J/m²). The work functions of 41 faces, nearly all of elements, were 0.31 eV off, and 0.11 eV too low on average. Works between other compounds, and the distance, are unchecked. About a fifth of the library was added after this comparison: most of its magnets, ordered alloys and semimetals, every crystal of over 24 atoms, and those with Pr, Nd or a noble gas.", "properties": {"work of separation": {"bar": "missed, with an error in a change of 1.18 J/m², against a bar of 0.45 and 1.44 for predicting no change", "least_change_taken_as_resolved": "1.45 J/m²"}, "contact potential": {"bar": "missed, with an error in a change of 0.41 eV, against a bar of 0.30 and 0.82 for predicting no change", "least_change_taken_as_resolved": "0.45 eV"}}}, "warnings": ["Nothing tests how far the two crystals would react in time, or whether this interface could be grown. Other faces, endings or oxygen contents can give very different values."], "caution": "Some of these results are doubtful; see the notes after them.", "substrate": {"formula": "Nb3S4", "space_group": "P6_3/m", "lattice_lengths_A": [9.586, 9.586, 3.385], "face": "(10-10)", "cells_in_the_ending": 1, "outer_planes_before_relaxing": "Nb, S at 0.5 Å, S at 1.4 Å, Nb at 1.9 Å", "on_the_relaxed_bare_face": "each element's outermost atom lies at a depth of 0.0 Å for Nb and 0.2 Å for S", "bare_work_function_eV": 3.65}, "film": {"formula": "Cu2SnTe3", "space_group": "Imm2", "lattice_lengths_A": [4.349, 12.919, 6.039], "face": "(010)", "cells_in_the_ending": 1, "outer_planes_before_relaxing": "CuTe, SnTe at 2.3 Å", "on_the_relaxed_bare_face": "each element's outermost atom lies at a depth of 0.0 Å for Te, 0.8 Å for Cu and 2.5 Å for Sn", "note": "The lattice lengths are the unstrained crystal's, and the bare levels the strained film's.", "bare_work_function_eV": 4.23}, "fit": "4 cells of Cu₂SnTe₃(010) on 3 of Nb₃S₄(10-10), with [201] along [0001], in 97.3 Å² and 132 atoms; the film is strained by −2.8% and −4.7% in the plane and +3.4% along its normal", "values": {"work_of_separation_J_per_m2": 1.05, "shortest_distance_across_A": 2.74, "contact_potential_eV": 0.58}, "standard_errors": {}, "definitions": {"work_of_separation_J_per_m2": "The energy to part the interface into two relaxed slabs, with the film still strained.", "shortest_distance_across_A": "The shortest distance between an atom of the substrate and one of the film.", "contact_potential_eV": "The film's work function less the substrate's, on the bare faces that join."}, "search": ["the learned potential PET-MAD, with D3's dispersion, relaxed 32 placings of 2 pairs of endings, and has a work of separation of 1.22 J/m² for this one", "Nb₃S₄ ends, before relaxing and in one cell of its face, in Nb, S at 0.5 Å, S at 1.4 Å, Nb at 1.9 Å", "Cu₂SnTe₃ ends, before relaxing and in one cell of its face, in CuTe, SnTe at 2.3 Å"], "other_endings": ["in the same DFT with Nb₃S₄ ending in S, S₂ at 0.4 Å, Nb at 0.7 Å, Nb₂ at 1.8 Å, which ranks 0.67 J/m² behind: contact potential −0.84 eV and work of separation 0.36 J/m², with a bare work function of 5.08 eV for Nb₃S₄ and Cu–S nearest across (its joined cell's furthest atom, of Cu, moved 0.66 Å)"], "bonding": "shortest distance across 2.74 Å (Te–Nb, the film's atom first); contacts within 1.17 times their covalent radii and 0.7 Å of both atoms' shortest: Te–Nb 6.2 per nm² at 2.74–3.13 Å, Cu–Nb 2.1 per nm² at 2.91–3.11 Å", "structure": {"cell_A": [[-10.154, 0.0, 0.0], [-3.385, -9.586, 0.0], [0.0, 0.0, 43.2]], "symbols": "S S S Nb Nb Nb Nb S S S Nb S S Nb S S S Nb Nb Nb Nb S S S Nb S S Nb S S S Nb Nb Nb Nb S S S Nb S S Nb S S S Nb Nb Nb Nb S S S Nb S S Nb S S S Nb Nb Nb Nb S S S Nb S S Nb S S S Nb Nb Nb Nb S S S Nb S S Nb Te Cu Sn Te Cu Te Te Cu Sn Te Cu Te Te Cu Sn Te Cu Te Te Cu Sn Te Cu Te Te Cu Sn Te Cu Te Te Cu Sn Te Cu Te Te Cu Sn Te Cu Te Te Cu Sn Te Cu Te", "substrate_atoms": 84, "positions_from_the_learned_potential_A": [[-7.61, -7.8, 6.82], [-9.31, -4.82, 7.1], [-9.31, -1.31, 7.32], [-7.61, -3.04, 7.74], [-9.31, -8.45, 8.44], [-7.62, -6.13, 8.61], [-9.31, -2.01, 9.74], [-7.62, -3.82, 10.0], [-7.62, -0.07, 9.99], [-9.31, -6.79, 10.28], [-9.31, -8.91, 11.82], [-9.31, -1.76, 12.28], [-7.62, -7.82, 13.23], [-7.62, -0.68, 13.69], [-7.62, -2.86, 15.14], [-9.31, -9.59, 15.52], [-9.31, -5.89, 15.62], [-7.62, -7.66, 15.85], [-9.31, -3.54, 16.79], [-7.62, -1.27, 17.04], [-9.31, -6.75, 17.97], [-7.61, -8.51, 18.19], [-7.63, -4.81, 18.27], [-9.31, -1.95, 18.69], [-9.3, -4.17, 20.11], [-9.29, -6.59, 20.68], [-7.62, -3.05, 21.48], [-7.57, -5.37, 22.03], [-4.23, -7.8, 6.82], [-5.92, -4.82, 7.1], [-5.92, -1.31, 7.32], [-4.23, -3.04, 7.74], [-5.92, -8.45, 8.44], [-4.23, -6.13, 8.61], [-5.92, -2.01, 9.74], [-4.23, -3.82, 10.0], [-4.23, -0.07, 9.99], [-5.93, -6.79, 10.28], [-5.92, -8.91, 11.82], [-5.92, -1.76, 12.28], [-4.23, -7.82, 13.23], [-4.23, -0.68, 13.69], [-4.23, -2.86, 15.14], [-5.92, -9.59, 15.52], [-5.92, -5.89, 15.62], [-4.23, -7.66, 15.85], [-5.92, -3.54, 16.78], [-4.22, -1.27, 17.04], [-5.93, -6.74, 17.96], [-4.23, -8.5, 18.19], [-4.23, -4.81, 18.26], [-5.92, -1.94, 18.68], [-5.94, -4.14, 20.06], [-5.94, -6.58, 20.63], [-4.22, -3.12, 21.51], [-4.25, -5.51, 21.96], [-11.0, -7.8, 6.82], [-2.54, -4.82, 7.1], [-2.54, -1.31, 7.32], [-11.0, -3.04, 7.74], [-12.69, -8.45, 8.44], [-11.0, -6.13, 8.61], [-2.54, -2.01, 9.74], [-11.0, -3.82, 10.0], [-0.85, -0.07, 9.99], [-2.54, -6.79, 10.28], [-12.69, -8.91, 11.82], [-2.54, -1.76, 12.28], [-11.0, -7.82, 13.23], [-0.85, -0.68, 13.69], [-11.0, -2.86, 15.14], [-12.69, -9.59, 15.52], [-2.54, -5.89, 15.62], [-11.0, -7.66, 15.85], [-2.53, -3.54, 16.78], [-0.85, -1.27, 17.04], [-2.53, -6.75, 17.94], [-11.0, -8.51, 18.19], [-10.99, -4.81, 18.28], [-2.53, -1.96, 18.69], [-2.51, -4.17, 20.14], [-2.52, -6.58, 20.49], [-11.0, -3.23, 21.63], [-11.0, -5.61, 22.07], [-10.53, -7.81, 36.38], [-1.41, -2.75, 35.59], [-11.16, -6.89, 33.86], [-3.8, -6.54, 33.75], [-4.5, -5.53, 31.53], [-10.39, -7.99, 31.4], [-3.67, -6.73, 29.48], [-11.32, -6.65, 29.46], [-11.19, -3.36, 26.74], [-10.67, -7.71, 27.19], [-11.0, -6.58, 24.92], [-9.37, -4.83, 24.23], [-0.38, -0.62, 36.38], [-4.79, -5.15, 35.59], [-4.39, -9.29, 33.86], [-7.19, -8.93, 33.75], [-7.89, -7.93, 31.53], [-10.39, -0.8, 31.4], [-6.92, -9.25, 29.54], [-4.39, -9.14, 29.31], [-4.43, -5.96, 26.77], [-0.21, -0.55, 27.06], [-4.45, -8.36, 25.41], [-2.8, -7.38, 23.6], [-3.76, -3.02, 36.38], [-8.18, -7.55, 35.59], [-4.39, -2.1, 33.86], [-7.19, -1.74, 33.75], [-7.89, -0.74, 31.53], [-3.62, -3.19, 31.4], [-7.08, -1.88, 29.42], [-4.56, -1.96, 29.43], [-7.89, -8.01, 27.24], [-3.88, -3.05, 27.23], [-4.95, -1.3, 25.74], [-6.95, -8.92, 24.72], [-7.15, -5.41, 36.38], [-8.18, -0.36, 35.59], [-7.78, -4.5, 33.86], [-10.57, -4.14, 33.75], [-1.12, -3.14, 31.53], [-7.0, -5.59, 31.4], [-10.52, -4.26, 29.4], [-8.02, -4.21, 29.56], [-7.46, -0.99, 26.74], [-7.17, -5.33, 27.4], [-7.39, -6.36, 24.83], [-5.7, -4.58, 24.09]], "relaxed_positions_A": [[-7.61, -7.8, 6.82], [-9.31, -4.82, 7.1], [-9.31, -1.31, 7.32], [-7.61, -3.04, 7.74], [-9.31, -8.45, 8.44], [-7.62, -6.13, 8.61], [-9.31, -2.01, 9.74], [-7.62, -3.82, 10.0], [-7.62, -0.07, 9.99], [-9.31, -6.79, 10.28], [-9.31, -8.91, 11.82], [-9.31, -1.76, 12.28], [-7.62, -7.82, 13.23], [-7.62, -0.68, 13.69], [-7.62, -2.86, 15.14], [-9.31, -9.59, 15.52], [-9.31, -5.89, 15.62], [-7.62, -7.66, 15.85], [-9.32, -3.55, 16.78], [-7.62, -1.24, 17.02], [-9.3, -6.74, 17.97], [-7.62, -8.51, 18.2], [-7.62, -4.8, 18.27], [-9.32, -1.94, 18.67], [-9.31, -4.16, 20.09], [-9.26, -6.6, 20.66], [-7.62, -3.06, 21.48], [-7.57, -5.4, 22.03], [-4.23, -7.8, 6.82], [-5.92, -4.82, 7.1], [-5.92, -1.31, 7.32], [-4.23, -3.04, 7.74], [-5.92, -8.45, 8.44], [-4.23, -6.13, 8.61], [-5.92, -2.01, 9.74], [-4.23, -3.82, 10.0], [-4.23, -0.07, 9.99], [-5.93, -6.79, 10.28], [-5.92, -8.91, 11.82], [-5.92, -1.76, 12.28], [-4.23, -7.82, 13.23], [-4.23, -0.68, 13.69], [-4.23, -2.86, 15.14], [-5.92, -9.59, 15.52], [-5.92, -5.89, 15.62], [-4.23, -7.66, 15.85], [-5.92, -3.55, 16.77], [-4.23, -1.25, 17.03], [-5.94, -6.74, 17.97], [-4.23, -8.49, 18.2], [-4.23, -4.81, 18.27], [-5.92, -1.94, 18.67], [-5.94, -4.14, 20.05], [-5.96, -6.6, 20.62], [-4.23, -3.16, 21.5], [-4.29, -5.56, 21.95], [-11.0, -7.8, 6.82], [-2.54, -4.82, 7.1], [-2.54, -1.31, 7.32], [-11.0, -3.04, 7.74], [-12.69, -8.45, 8.44], [-11.0, -6.13, 8.61], [-2.54, -2.01, 9.74], [-11.0, -3.82, 10.0], [-0.85, -0.07, 9.99], [-2.54, -6.79, 10.28], [-12.69, -8.91, 11.82], [-2.54, -1.76, 12.28], [-11.0, -7.82, 13.23], [-0.85, -0.68, 13.69], [-11.0, -2.86, 15.14], [-12.69, -9.59, 15.52], [-2.54, -5.89, 15.62], [-11.0, -7.66, 15.85], [-2.53, -3.55, 16.78], [-0.85, -1.25, 17.03], [-2.53, -6.74, 17.96], [-10.99, -8.5, 18.2], [-10.99, -4.81, 18.28], [-2.53, -1.95, 18.67], [-2.53, -4.18, 20.11], [-2.51, -6.6, 20.55], [-11.0, -3.19, 21.56], [-10.94, -5.59, 22.01], [-10.52, -7.79, 36.43], [-1.4, -2.73, 35.64], [-11.15, -6.87, 33.91], [-3.79, -6.52, 33.8], [-4.49, -5.51, 31.58], [-10.38, -7.97, 31.45], [-3.67, -6.69, 29.53], [-11.31, -6.64, 29.51], [-11.2, -3.36, 26.77], [-10.68, -7.71, 27.23], [-10.92, -6.56, 24.97], [-9.43, -4.71, 24.2], [-0.37, -0.6, 36.43], [-4.78, -5.13, 35.64], [-4.38, -9.27, 33.91], [-7.18, -8.91, 33.8], [-7.88, -7.91, 31.58], [-10.38, -0.78, 31.45], [-6.91, -9.23, 29.59], [-4.37, -9.12, 29.34], [-4.51, -5.95, 26.82], [-0.2, -0.55, 27.08], [-4.43, -8.32, 25.49], [-2.79, -7.27, 23.72], [-3.75, -3.0, 36.43], [-8.17, -7.53, 35.64], [-4.38, -2.08, 33.91], [-7.18, -1.72, 33.8], [-7.88, -0.72, 31.58], [-3.61, -3.17, 31.45], [-7.08, -1.85, 29.45], [-4.57, -1.94, 29.48], [-7.91, -7.92, 27.35], [-3.89, -3.05, 27.26], [-4.87, -1.25, 25.79], [-6.94, -8.83, 24.84], [-7.14, -5.39, 36.43], [-8.17, -0.34, 35.64], [-7.77, -4.48, 33.91], [-10.56, -4.12, 33.8], [-1.11, -3.12, 31.58], [-6.99, -5.57, 31.45], [-10.53, -4.24, 29.45], [-8.02, -4.18, 29.64], [-7.44, -1.0, 26.72], [-7.24, -5.24, 27.44], [-7.52, -6.31, 24.79], [-5.69, -4.62, 24.1]], "largest_force_eV_per_A": 0.078}, "notes_on_the_results": {"warnings": ["Cu₂SnTe₃ has few states at its Fermi level, which its faces, strain or doping can therefore move, and it's calculated without spin–orbit coupling.", "The joined cell has rearranged, moving an atom of Te in Cu₂SnTe₃ by 3.0 Å, and another search could end elsewhere.", "The crystals have begun to react or mix, and the values include that. These atoms have lost at least half of their shortest bonds to their own crystal, and are bonded to the other: 1 Te of Cu₂SnTe₃ (from Sn to Nb)."]}, "run_times": ["structure search with the learned potential PET-MAD and D3 (132 atoms): 322 s on 16 vCPUs (AMD EPYC).", "r²SCAN+rVV10 relaxation of a slab in our DFT code, 5 runs (48 to 132 atoms): 49 to 472 s each on 16 vCPUs (AMD EPYC, Intel Xeon).", "r²SCAN+rVV10 single point of a slab in our DFT code, 2 runs (132 atoms): 445 to 630 s each on 60 vCPUs (Intel Xeon).", "r²SCAN+rVV10 single point of a slab in our DFT code, 3 runs (48 to 84 atoms): 164 to 567 s each on 16 vCPUs (Intel Xeon)."]}